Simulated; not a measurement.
{"formula": "ScAg4", "space_group": "I4/m", "property": "electric field gradients and quadrupole couplings", "method": {"name": "r²SCAN", "program": "dft", "known_error": "In our tests on 74 crystals, 83 quadrupole couplings of various elements lay typically 10% from the measured ones, and within 25% four times in five, though small ones can be far off."}, "notes": ["The gradients are for atoms at rest. Vzz is the tensor's principal value of largest size. A coupling is the size of eQVzz/h, for the isotope's tabulated quadrupole moment Q (Stone, IAEA, INDC(NDS)-0833, 2021)."], "caution": "Some of these results are doubtful; see the notes after them.", "structure": {"cell": {"a": 6.603, "c": 4.071}, "sites": [["Sc", "2a", 0, 0, 0], ["Ag", "8h", 0.1997, 0.4003, 0]], "relaxed_in": "r²SCAN", "starting_structure": "a measured one from the Crystallography Open Database"}, "values": {"sites": {"Sc": {"Vzz_1e21_V_per_m2": -1.34, "asymmetry": 0.0, "Vzz_axis": "along c", "isotope": "45Sc", "quadrupole_coupling_size_MHz": 7.12, "highest_NQR_line_MHz": 1.53}, "Ag": {"Vzz_1e21_V_per_m2": -4.28, "asymmetry": 0.43}}}, "ground_state": {"method": "r²SCAN", "program": "dft", "energy_above_hull_meV_per_atom": 0, "magnetic_order": "none"}, "notes_on_the_results": {"notes": ["At Ag, a coarser mesh of k-points may change the gradient by up to a quarter, or by 0.04 × 10²¹ V/m² where it is small."]}, "run_times": {"this_property": ["r²SCAN single point with electric field gradients (5 atoms, 4,860 k-points): 10 s on 16 vCPUs (AMD EPYC).", "r²SCAN single point with electric field gradients (5 atoms, 2,048 k-points): 11 s on 4 vCPUs (AMD EPYC).", "Together these used 3.4 vCPU-minutes."]}}